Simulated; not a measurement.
{"property": "migration barrier, by several methods", "host": "WSe2", "host_structure": "bulk 2H", "defect": "interstitial Li", "charge": 1, "unpaired_electrons": 0, "definition": "The highest point of the lowest path that was found on which the guest can travel without end in at least one direction, counted from the defect's lowest form (a form is a relaxed local minimum), at a fixed charge and spin. As for diffusion in equilibrium, the path needn't pass through that form, though a guest that starts there has to get out of it first. The guest may take a host atom's site while that atom stays beside it (within 3.3 Å for the lowest form, unless the path has a lower one, and about 4.7 Å on the way, or 0.3 Å more in the larger cell). It leaves out the energy to form the defect, and any trapping at others. That path is r²SCAN's, for travel within the (0 0 1) plane. Only this charge was tried. It needn't be the stable one at a given Fermi level.", "in_every_method": "The structures are r²SCAN's, in fixed supercells on the host's measured lattice (Schutte et al., 1987, doi:10.1016/0022-4596(87)90057-0), and the other methods' values are at those. A method shares the doubts of those that it builds on. There is no zero-point, thermal or spin–orbit term, and the two functionals have no added dispersion term. The values are for supercells with no spin polarisation, and a state with opposite moments on two parts of the defect can be lower. A charged cell has a uniform background, and no correction, which would nearly cancel in a barrier.", "check_against_measurements": "Only the two functionals were set against measurements of anything like this defect. The search can miss a lower form or path, which no later method would mend, and a measured barrier can include trapping or be along a harder direction.", "methods": [{"method": "r²SCAN", "program": "dft", "how": "Plane-wave PAW DFT, on the host's measured lattice (Schutte et al., 1987, doi:10.1016/0022-4596(87)90057-0), with the supercell fixed and all atoms free, but for one far atom in each layer, whose two coordinates along the layer were fixed to keep the layers in register. Forms were relaxed from many starts and joined by climbing-image elastic bands, in r²SCAN at 420 eV, in 72 sites with one mean-value k-point. The search then went on from its low forms and hops in 192 sites with one mean-value k-point. In all it took 60 relaxations and 16 bands in r²SCAN. r²SCAN's barrier is from single points on the deciding structures, at 520 eV with 2×2×2 k-points. Those runs were made earlier, and aren't among the times below.", "known_error": "It missed 10 loosely measured barriers of interstitials, most in nitrides, by 0.43 eV on average (at worst 1.15 too low).", "barrier_eV": 0.52}, {"method": "HSE06", "program": "dft", "how": "r²SCAN's value, plus the change from r²SCAN to HSE06 in self-consistent single points, in 72 sites at 520 eV with one mean-value k-point.", "known_error": "With its own structures it did about as well as r²SCAN on those.", "barrier_eV": 0.47}, {"method": "RPA+ on r²SCAN's orbitals", "program": "dft", "how": "r²SCAN's value, plus the change from r²SCAN to exact exchange with random-phase correlation and a local short-range correction, evaluated once on r²SCAN's orbitals. That is for the whole cell of 72 sites at 500 eV, without the cores' correlation, at the one k-point (½, ½, 0).", "known_error": "It wasn't checked on this sort of defect, and was no nearer than r²SCAN to other guests' measured barriers. Another k-point moved its change by up to 0.24 eV in a test with a small gap, and by 0.03 or less in four others.", "barrier_eV": 0.54, "each_run_with_its_scf": ["68.1 minutes on 32 vCPUs, with 39 GiB", "63.2 minutes on 32 vCPUs, with 39 GiB"]}, {"method": "RPA+ on HSE06's orbitals", "program": "dft", "how": "HSE06's value, plus the change from HSE06 to exact exchange with random-phase correlation and a local short-range correction, evaluated once on HSE06's orbitals. That is for the whole cell of 72 sites at 500 eV, without the cores' correlation, at the one k-point (½, ½, 0).", "known_error": "It wasn't checked on this sort of defect, and was no nearer than r²SCAN to other guests' measured barriers. Other k-points moved its change by up to 0.05 eV in five hops in Si and Ge.", "barrier_eV": 0.53, "each_run_with_its_scf": ["72.1 minutes on 60 vCPUs, with 50 GiB", "66.4 minutes on 60 vCPUs, with 50 GiB"]}, {"method": "CCSD(T) embedded in RPA+", "program": "dft", "how": "The value in RPA+ on HSE06's orbitals, plus the change when coupled cluster with singles, doubles and perturbative triples replaces it for a region around the defect, in the same cell and at the same k-point. It keeps about 8 to 11 virtual natural orbitals for each occupied one, with an MP2 correction for more. The rest of the crystal stays in RPA+.", "known_error": "It wasn't checked on this sort of defect, and was no nearer than r²SCAN to other guests' measured barriers. A larger region or more virtual orbitals moved it by up to 0.03 eV in five simple closed-shell hops.", "why_null": "It wasn't run, since a region of whole shells, with all the nearest neighbours of the atoms that change, would have over about 48 occupied orbitals, the limit that was set for these machines' memory.", "barrier_eV": null}], "structures": {"about": "r²SCAN's places in the smaller cell, in Å, of the atoms near the change, at the minimum and then at the saddle, where like atoms are paired by nearness. The saddle needn't lie beside the minimum, so the arrows needn't show a single hop, and an atom's periodic image may be nearer to the guest than the place that is shown.", "unit_cell_ang": [[3.282, 0.0, 0.0], [-1.641, 2.842, 0.0], [0.0, 0.0, 12.96]], "supercell_ang": [[0.0, 11.369, 0.0], [-9.846, 5.685, 0.0], [0.0, 0.0, 12.96]], "atoms": ["Li 0.00 0.00 0.00 → -1.06 0.61 -0.29", "Se -1.67 0.96 1.62 → -1.70 0.98 1.79", "Se 0.00 1.92 -1.62 → 0.10 1.96 -1.68", "Se -1.66 -0.96 -1.62 → -1.65 -1.06 -1.68", "Se 1.66 0.96 1.62 → 1.61 0.96 1.62", "Se 0.00 -1.92 1.62 → -0.02 -1.88 1.62", "Se 1.66 -0.96 -1.62 → 1.65 -0.95 -1.61", "Se -3.28 1.89 -1.60 → -3.26 1.88 -1.59", "W -1.65 0.95 -3.27 → -1.62 0.93 -3.28"]}, "run_times": ["r²SCAN single point, in the DFT code, 2 runs (73 atoms): 16 to 21 s each on 16 vCPUs (AMD EPYC).", "HSE06 single point, in the DFT code, 2 runs (73 atoms): 108 to 110 s each on 16 vCPUs (AMD EPYC).", "RPA+ single point on r²SCAN's orbitals, in the DFT code, 2 runs (73 atoms): 3,796 to 4,089 s each on 32 vCPUs (AMD EPYC).", "RPA+ single point on HSE06's orbitals, in the DFT code, 2 runs (73 atoms): 3,986 to 4,329 s each on 60 vCPUs (Intel Xeon)."]}